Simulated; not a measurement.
{"formula": "CoRu7", "space_group": "P-6m2", "property": "lattice thermal conductivity", "of": {"temperature_K": 600}, "method": {"name": "the phonons' Boltzmann equation with three-phonon, four-phonon and isotope scattering but none by electrons or spins, and wave-like tunnelling between branches, on forces from r²SCAN", "program": "The DFT code, phono3py 4.13 and FourPhonon 1.3, with our own scripts for the force constants", "known_error": "In our test on six metals, against the lattice's part in published calculations that have the electrons' scattering, three came within 15% and three were about 2 to 4 times too high, and four carbides and nitrides that we checked for their high values were 4 to 9 times too high."}, "notes": ["The conductivity is the ordered model's. Scattering by disorder is left out, so the disordered alloy's may be several times lower, above all where it mixes unlike masses.", "The conductivity is a mean over directions, for the perfect lattice as it is at 0 K, whether or not that survives to this temperature.", "The force constants were fitted to the forces in 54 randomly displaced supercells, without the long-range forces of Born charges, which need a gap.", "In r²SCAN the crystal has no gap, or one of under 0.1 eV. Heat that electrons carry, which is most of a good metal's, is left out, and so is their scattering of phonons. In our test, InAs, InSb and black phosphorus, whose calculated gaps are under 0.1 eV, came within 13% of their measured conductivities. Cu, TiC and θ-TaN came within 15% of the lattice's part in published calculations that have that scattering, but W was 4 times as high. Al was about 2 to 3.5 times as high as published even without it. TiN, HfN, TaC and NbC, which were checked for their high values, were 4 to 9 times as high as published lattice parts.", "The strongest bonds set the cubic forces' share, which says little of a loosely held atom.", "The carriers' medians are weighted by the heat that each mode carries, and that of the free path needn't be the product of the other two. These medians follow whichever modes still carry the heat, so more scattering can raise them.", "Branches are counted from the lowest at each wavevector.", "The phonons' mesh has 1,573 wavevectors, and a listed mode's share of the heat is that of all its equivalent wavevectors together. The modes nearest Γ also stand for the longer waves that the mesh misses, so their shares, and those of the lowest frequencies, depend on the mesh. The four-phonon rates are sampled at random, so the lifetime and share of a mode that is scattered mostly that way can be far off.", "Tunnelling between branches is in the conductivity, and is left out of the shares of the heat and of the medians. Tunnelling isn't calculated again for any figure in grains, with one isotope or without four-phonon scattering.", "The grains' walls are taken to scatter every phonon.", "The heat capacity and the diffusivity too are the vibrations' alone.", "The supercells' electrons are smeared by 0.2 eV, which weakens any anomaly that comes from the Fermi surface.", "Wavevectors q are in the reciprocal axes of the conventional cell.", "The remaining notes are on the crystal's structure and ground state.", "r²SCAN puts the magnetic metals Cr, Fe and Co too low in energy beside many of their compounds, so one that has been made can seem unstable, most of all where that element is among its competing phases.", "r²SCAN can give a metal moments that are too large, or that the real one lacks, and can choose the wrong order."], "caution": "Some of these results are doubtful; see the notes after them.", "structure": {"cell": {"a": 5.368, "c": 4.224}, "sites": [["Co", "1a", 0, 0, 0], ["Ru", "1d", "1/3", "2/3", 0.5], ["Ru", "3j", 0.5001, 0.4999, 0], ["Ru", "3k", 0.838, 0.162, 0.5]], "relaxed_in": "r²SCAN", "starting_structure": "an ordered model of a disordered alloy, made by putting other elements into a structure from the Materials Project or the Crystallography Open Database and relaxing it with the learned potential PET-OMat"}, "values": {"conductivity_W_per_m_K": 9.7, "conductivity_by_axis_W_per_m_K": {"a": 8.4, "b": 8.4, "c": 12}, "isotopically_pure_conductivity_W_per_m_K": 11, "conductivity_in_100_nm_grains_W_per_m_K": 8.2, "lattice_thermal_diffusivity_mm2_per_s": 3.2, "isochoric_heat_capacity_MJ_per_m3_K": 3.08, "heat_carriers": {"median_free_path_nm": 12, "median_speed_km_per_s": 2.3, "median_lifetime_ps": 5.9, "percent_of_heat_capacity_that_carries_half_the_heat": 6.8}, "frequency_below_which_heat_is_carried_cm-1": {"50%": 148, "90%": 207}, "percent_of_heat_by_frequency_cm-1": {"0 to 50": 10, "50 to 75": 7, "75 to 100": 10, "100 to 125": 12, "125 to 150": 13, "150 to 175": 19, "175 to 200": 17, "200 to 225": 10, "over 225": 4}, "percent_of_heat_by_branch": {"1": 12, "2": 13, "3": 18, "4": 6, "5": 4, "6": 4, "7 to 24": 43}, "modes_that_carry_the_most_heat": [{"branch": 3, "at": "q = (1/11, 0, 0)", "equivalent_wavevectors": 6, "frequency_cm-1": 43, "speed_km_per_s": 6.6, "lifetime_ps": 20, "percent_of_heat": 2.5}, {"branch": 3, "at": "q = (1/11, 0, 1/13)", "equivalent_wavevectors": 12, "frequency_cm-1": 59, "speed_km_per_s": 6.5, "lifetime_ps": 11, "percent_of_heat": 2.3}, {"branch": 3, "at": "q = (2/11, 1/11, 1/13)", "equivalent_wavevectors": 24, "frequency_cm-1": 115, "speed_km_per_s": 5.5, "lifetime_ps": 5.9, "percent_of_heat": 1.3}, {"branch": 2, "at": "q = (1/11, 0, 1/13)", "equivalent_wavevectors": 12, "frequency_cm-1": 34, "speed_km_per_s": 3.8, "lifetime_ps": 16, "percent_of_heat": 1.2}, {"branch": 3, "at": "q = (0, 0, 1/13)", "equivalent_wavevectors": 2, "frequency_cm-1": 43, "speed_km_per_s": 7.0, "lifetime_ps": 23, "percent_of_heat": 1.1}, {"branch": 3, "at": "q = (2/11, 1/11, 2/13)", "equivalent_wavevectors": 24, "frequency_cm-1": 131, "speed_km_per_s": 4.8, "lifetime_ps": 6.2, "percent_of_heat": 1.1}, {"branch": 3, "at": "q = (1/11, 1/11, 1/13)", "equivalent_wavevectors": 12, "frequency_cm-1": 83, "speed_km_per_s": 6.2, "lifetime_ps": 6.4, "percent_of_heat": 1.0}, {"branch": 3, "at": "q = (1/11, 0, 2/13)", "equivalent_wavevectors": 12, "frequency_cm-1": 92, "speed_km_per_s": 6.3, "lifetime_ps": 6.5, "percent_of_heat": 1.0}], "heat_capacity_weighted_anharmonic_linewidth_percent_of_frequency": 0.71, "cubic_forces_at_classical_thermal_displacements_percent_of_harmonic": 18, "four_phonon_percent_of_heat_carrying_phonons_scattering": 26, "tunnelling_percent_of_conductivity": 3}, "ground_state": {"method": "r²SCAN", "program": "dft", "energy_above_hull_meV_per_atom": 77, "magnetic_order": "antiferromagnetic"}, "notes_on_the_results": {"notes": ["The forces are those of the antiferromagnetic state that was calculated, at 0 K. Its spins then have less symmetry than the crystal, so the fit averages the force constants over their domains, and misses the harmonic forces by 2.4%. Heat that the spins carry is left out, and so is their scattering of phonons. That scattering would lower the lattice's part, above all where the spins are disordered.", "The conductivity would be 48% higher without four-phonon scattering, and 2% lower in the relaxation-time approximation.", "Our own correction for the longest sound waves, which phono3py's mesh samples poorly, gives 4% of the conductivity.", "A separate calculation of its harmonic spectrum, by frozen waves, found no imaginary mode at its own wavevectors.", "The remaining notes are on the crystal's structure and ground state.", "A non-collinear magnetic order, of which none was calculated, is likely to be lower."]}, "run_times": {"this_property": ["Drawing of randomly displaced supercells: 2 s on 4 vCPUs (AMD EPYC).", "r²SCAN single point, 58 runs (spin-polarised): from 1.9 min (48 atoms, 36 k-points) to 6.1 min (80 atoms, 48 k-points) on 16 vCPUs, summing to 3.7 h.", "phono3py and FourPhonon, phonon Boltzmann transport with three-phonon scattering and randomly sampled four-phonon processes, after a fit of force constants to given forces (8 atoms, 1,573 three-phonon q-points): 4.3 min on 16 vCPUs (AMD EPYC).", "Together these used 60 vCPU-hours."]}}